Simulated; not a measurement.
{"fragment": "CH2", "formula": "CH2", "covered_by": "C6H6*, 3 in the cell, or 1.7 a nm²", "abbreviations": {"C6H6": "benzene, C6H6"}, "face": "Mo(110)", "about": "Part of a network of reactions for the thermal atomic layer deposition of Mo on itself. The slab was cut from the crystal at rev-vdW-DF2's lattice (a = 3.149 Å), and is 6.7 Å thick, with its lowest 50% of atoms held. In rev-vdW-DF2's tests of this slab with Cl, CO and an adatom, a finer k-mesh than the energies' moved an energy of adsorption by up to 0.03 eV (1.5%), a wider cell (where the site was the same) by 0.02 eV (0.8%), and more held layers by 0.02 eV (0.9%), where the percentages are of those energies' mean size. ", "method": "Plane-wave PAW DFT in our DFT code. rev-vdW-DF2 made the structures and vibrations, from starts that learned potentials proposed, and r²SCAN+rVV10, optB88-vdW and RPBE are single points on those structures. optB88-vdW is close kin to rev-vdW-DF2, so their agreement shows little. RPBE has no dispersion, so it binds large fragments too weakly, to the slab and to each other. A star marks what is adsorbed. Energies are electronic, with no zero-point energy unless they say so. PET-MAD ran with D3 dispersion. The slab is Mo100, with its lowest 50 atoms held, in a cell of 1.75 nm² by 22.5 Å, with a dipole correction. Its k-mesh is 2×2 shifted for structures and 3×3 for energies, which are extrapolated from a Gaussian smearing of 0.2 eV. Each energy had a search for lower electronic states. rev-vdW-DF2's also tested for a magnet, and the other methods have spin only where it found one. In a bond or a structure the slab's atoms are marked (s) and the layer's (l), and z is from the slab's highest atom under the layer alone. Atoms count as bonded within 1.22 times the sum of their covalent radii plus 0.1 Å, and hollows of different stacking aren't told apart. Wavenumbers are with the slab held still, so by the reduced mass the stretch of a bond to one of its atoms is too low, by up to about half where that atom is much the lighter. The layer is held still too, so the stretch of a heavy atom's bond to one of its light atoms can be several times too low. The layer's copies are spectators, and whatever the equation names is added to them. Every structure has that same count, which stay whole on the slab but are arranged anew, and its energy is taken against the layer alone, as its own search arranged it, which needn't be the lowest way. What is added can squeeze the spectators into the rest of a small cell, which can cost more than on a wide face at this coverage. Only a metal atom that is added, bare or in a complex, may bond to spectators, and not if one of its ligands is their like. Any other bond to one counts as another species, and so as another step. Whether such a layer would form, or last at a process's temperature, isn't tested here.", "the_layer_alone_in_rev-vdW-DF2": {"copies_by_their_bonds": {"C to 1 Mo (×3); C to 2 Mo (×2); C to 3 Mo": 3}}, "known_errors": ["Against 9 binding energies of H, O and small molecules on Ru, Rh and Ir, derived from measurements, the mean absolute error was 0.33 eV (29% of the mean size) in rev-vdW-DF2, 0.49 (43%) in r²SCAN+rVV10, 0.33 (29%) in optB88-vdW and 0.29 (25%) in RPBE. In rev-vdW-DF2, all of them were too strong. RPBE's error is mostly that of NH₃ and two alkanes, which it binds too weakly or not at all. In rev-vdW-DF2, 7 differences between them of over 0.2 eV (0.61 on average) were 25% off, and 100% had the right sign. So rev-vdW-DF2 missed our pass mark (0.2 eV and 25%, with differences under 50% off and 85% right in sign). Trends between faces are barely tested. No measured case had a halogen, a precursor or a large ligand, or was on Mo or a compound.", "That check is of clean faces. Among spectators only two values were checked, water's binding among O on Ru and CO's barrier to burning among O on Rh (with 0.44 of a layer, against the measured 0.5), and the mean absolute error was 0.18 eV (20% of the mean size) in rev-vdW-DF2, 0.33 (37%) in r²SCAN+rVV10, 0.18 (21%) in optB88-vdW and 0.27 (30%) in RPBE. These are too few for a pass.", "A lower arrangement may exist. A fragment that is no step's reactant has seldom had such a start.", "Of 161 random states and tops on covered faces, a search twice as long from another seed found one lower by over 0.1 eV for 29 (18%), by 1.12 eV at most, and only a higher one for 25. It found one for 1 of the 2 that had none.", "In 14 random cases with no spin in the narrower cells, VASP's r²SCAN+rVV10 gave the saddles' heights over their two ends within 0.008 eV of this program's on average (1.0% of their mean size), and 0.04 eV at worst."], "search": "The learned potential PET-MAD relaxed 73 starts, and then 32 changes to the lowest. Some were set aside, as a spectator broke up (8 starts); it bonded to a spectator (5 starts). Another learned potential relaxed the lowest again. DFT relaxed 4 of the proposed structures.", "reaction": "CH4(g) → CH2* + H2(g)", "its_energy_eV": {"covered": {"rev-vdW-DF2": 0.21, "r²SCAN+rVV10": 0.16, "optB88-vdW": 0.26, "RPBE": 0.83, "range": "0.67 eV, 184% of their mean size (0.10 eV without RPBE)", "signs": "agree"}, "clean": {"rev-vdW-DF2": 0.24, "r²SCAN+rVV10": 0.19, "optB88-vdW": 0.3, "RPBE": 0.71}}, "rise_from_the_clean_face_eV": {"rev-vdW-DF2": -0.04, "r²SCAN+rVV10": -0.03, "optB88-vdW": -0.04, "RPBE": 0.12, "range": "0.16 eV, of values near zero (0.01 eV without RPBE)", "signs": "differ, but only by RPBE's"}, "in_rev-vdW-DF2": {"bonded": "C to 3 Mo; H to 1 Mo", "bonded_on_the_clean_face": "C to 3 Mo; H to 1 Mo", "bonds_to_the_slab_Å": {"C1–Mo(s)": [2.19, 2.21, 2.31], "H2–Mo(s)": [2.0]}, "own_bonds_Å": {"C1–H2": 1.17, "C1–H3": 1.1}, "bader_charge_e": -0.84, "bader_charges_e": {"C1": -0.83, "H2": -0.05, "H3": 0.04}, "work_function_eV": {"the_layer_alone": 3.73, "with_it": 3.72}, "wavenumbers_cm-1": "170 308 352 474 604 635 1436 2292 2931", "to_the_nearest_spectators_Å": ["H3–H(l) 2.20", "H2–H(l) 3.61", "C1–H(l) 3.76"], "structure_Å": "C1 0.00 0.00 1.33; H2 1.03 0.40 1.72; H3 -0.44 -0.30 2.30; Mo(s) -0.55 -1.54 -0.12; Mo(s) -1.45 1.06 -0.11; Mo(s) 1.24 1.08 -0.15; H(l) -2.47 0.52 2.47; H(l) 2.25 3.68 2.61; H(l) -2.17 2.80 2.60"}, "notes": ["Some of the clean face's values are from a cell of another width."], "run_times": ["a search for a fragment's layers with the learned potential PET-MAD (172 atoms): 2,164 s on 16 vCPUs (Intel Xeon).", "anneals by molecular dynamics, and relaxations with a learned potential, and not DFT (136 atoms): 90 s on one shared H100.", "relaxations with a learned potential, and not DFT, 2 runs (136 to 139 atoms): 2 s each on one shared H100.", "rev-vdW-DF2 relaxation of a slab in our DFT code, 8 runs (136 to 139 atoms): 226 to 700 s each on 16 vCPUs (AMD EPYC, Intel Xeon).", "rev-vdW-DF2 single point on a slab in our DFT code, with a search for lower electronic states, 4 runs (136 to 139 atoms): 117 to 1,660 s each on 16 vCPUs (AMD EPYC, Intel Xeon).", "a search for a fragment's poses with the learned potential PET-MAD (103 atoms): 98 s on 16 vCPUs (Intel Xeon).", "a search for a fragment's poses among spectators with the learned potential PET-MAD (139 atoms): 325 s on 16 vCPUs (AMD EPYC).", "r²SCAN+rVV10 single point on a slab in our DFT code, with a search for lower electronic states, 2 runs (136 to 139 atoms): 258 to 963 s each on 16 vCPUs (AMD EPYC, Intel Xeon).", "optB88-vdW single point on a slab in our DFT code, with a search for lower electronic states, 2 runs (136 to 139 atoms): 97 to 295 s each on 16 vCPUs (AMD EPYC, Intel Xeon).", "RPBE single point on a slab in our DFT code, with a search for lower electronic states, 2 runs (136 to 139 atoms): 82 to 91 s each on 16 vCPUs (AMD EPYC).", "rev-vdW-DF2 force constants of an adsorbate by finite differences in our DFT code (139 atoms): 703 s on 16 vCPUs (AMD EPYC)."]}